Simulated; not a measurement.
{"formula": "BaZrO3", "space_group": "Pm-3m", "property": "point defect", "of": {"defect": "O vacancy"}, "method": {"name": "DD-RSH-CAM supercell at one k-point, with the atoms held where r²SCAN left them after a search in PBEsol, and corrected for its size", "program": "VASP 6.6.1, with our DFT code for the band gap and the permittivities, and pydefect 0.10.1 for the correction", "known_error": "Seven anion vacancies' levels were 0.2 eV from measured ones on average."}, "notes": ["Charges from +2 to 0 were calculated, in a supercell of 60 atoms whose images lie 10.3 Å apart. There, at one mean-value k-point, away from Γ, VASP relaxed seven defect structures with PBEsol, and then, with r²SCAN, the best at each charge that the defect held. A relaxation stops, often at its first step in the second functional, once it is predicted to gain under 4 meV more in the first or 8 meV in the second, and that gain is counted. One that runs out of steps may have up to 50 meV left. The size correction (after Kumagai and Oba) uses a static permittivity of 54.", "VASP then ran DD-RSH-CAM on three of the defect's structures and on the perfect cell, with the atoms held. Those are the states that were stable in r²SCAN or might become so, and the hybrid hasn't tested any other charge. The valence-band top is the perfect cell's highest level, moved by r²SCAN's step from its k-point to the true top, and the gap of 5.8 eV is DD-RSH-CAM's by our DFT code. DD-RSH-CAM's share of exact exchange falls from 100% at short range to 22% at long range, which is the inverse of the crystal's electronic permittivity, and is half way between at 0.3 Å. Where a band edge is made of d levels whose shell isn't full, DD-RSH-CAM's gap can be far too wide: by 1 to 3 eV in the monoxides from MnO to NiO (Liu et al., 2020, J. Phys.: Condens. Matter 32, 015502). In our tests it is 0.7 eV too wide in TiO₂, whose shell is empty, and in LiCoO₂, whose cobalt has no moment, it is 6.5 eV where HSE06 gives 4.2.", "The remaining notes are on the crystal's structure and ground state.", "The gap in r²SCAN is typically 20 to 30% too narrow, by our tests."], "caution": "Some of these results are doubtful; see the notes after them.", "structure": {"cell": {"a": 4.205}, "sites": [["Ba", "1a", 0, 0, 0], ["Zr", "1b", 0.5, 0.5, 0.5], ["O", "3c", 0, 0.5, 0.5]], "relaxed_in": "r²SCAN", "starting_structure": "a measured one from the Crystallography Open Database"}, "values": {"host_band_gap_eV": 5.82, "stable_charges": [2, 1, 0], "further_charges_may_be_stable": true, "transition_levels": [{"charges": "+2/+1", "above_valence_band_eV": 3.99, "below_conduction_band_eV": 1.83}, {"charges": "+1/0", "above_valence_band_eV": 4.95, "below_conduction_band_eV": 0.87}]}, "ground_state": {"method": "r²SCAN", "program": "our DFT code", "energy_above_hull_meV_per_atom": 0, "magnetic_order": "none"}, "notes_on_the_results": {"notes": ["As the Fermi level rises through the gap, the defect's charge goes from +2 to +1, then 0. (+2/+1) lies 3.99 eV above the valence-band top and 1.83 eV below the conduction-band bottom. (+1/0) lies 4.95 eV above the valence-band top and 0.87 eV below the conduction-band bottom. No negative state was found to be stable in the gap.", "Counting from the valence-band top, the study from r²SCAN's energies, in HSE06's gap of 4.7 eV, has (+2/+1) at 3.37 eV; (+1/0) at 4.27 eV. That puts (+2/+1) 1.32 eV and (+1/0) 0.42 eV below HSE06's conduction-band bottom.", "At a charge of +2, its 2 nearest Zr (at first 2.10 Å away) move about 0.2 Å outwards. At a charge of +1, with one unpaired electron and 40% of the atoms' spin on two Zr, its 2 nearest Zr (at first 2.10 Å away) move about 0.1 Å outwards. At a charge of 0, its 2 nearest Zr (at first 2.10 Å away) move by under 0.05 Å on average.", "No run was made at a negative charge, since the search stops where PBEsol shows no level of the defect's own for more electrons, so such a state isn't ruled out."]}, "run_times": {"this_property": ["Our DFT code, r²SCAN DFPT permittivity and Born charges with their ground state (5 atoms, 128 k-points, 128-point k-mesh for the density and further k-points of its own for the field's response): 9 s on 4 vCPUs (Intel Xeon).", "Our DFT code, RPA@r²SCAN dielectric matrix at one q-point with its ground state (5 atoms, 2×2×2 k-mesh, 667 empty bands, 150 eV screening cutoff): 4 s on 4 vCPUs (AMD EPYC).", "Our DFT code, DD-RSH-CAM single point (5 atoms, 5×5×5 k-mesh): 9 s on 16 vCPUs (AMD EPYC).", "Our DFT code, DD-RSH-CAM's screened stand-in single point with band energies (5 atoms, 5×5×5 k-mesh, bands at 1 k-point): 11 s on 16 vCPUs (AMD EPYC).", "Our DFT code, r²SCAN single point (5 atoms, 128 k-points): 2 s on 4 vCPUs (AMD EPYC).", "Our DFT code, HSE06 single point with band energies (5 atoms, 5×5×5 k-mesh, bands at 1 k-point): 8 s on 16 vCPUs (AMD EPYC).", "Our DFT code, r²SCAN single point with band energies (5 atoms, 256 k-points, bands at 4 k-points): 4 s on 4 vCPUs (AMD EPYC).", "Our DFT code, r²SCAN DFPT Γ-point phonons, permittivity and Born charges with their ground state (5 atoms, 128 k-points, 128-point k-mesh for the density and further k-points of its own for the field's response): 17 s on 4 vCPUs (AMD EPYC).", "pydefect, finite-size charge corrections, 8 runs: 2 to 3 s each on 4 vCPUs, summing to 19 s.", "Its runs, timed or not, include those on the perfect crystal, and the semilocal search for the defect's structures."]}}